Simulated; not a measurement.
{"formula": "NiSb", "space_group": "P6_3/mmc", "property": "surface energy and work function", "of": {"face": "(1 0 -1 0)", "termination": "Sb, with 2 Ni at 1.13 Å beneath it as cut"}, "method": {"name": "r²SCAN on a slab", "program": "dft", "known_error": "In our r²SCAN tests, work functions were 0.2 eV too low on average and up to 0.7 (37 faces of 16 crystals), and five elements' mean surface energies within 21% of measurement; compounds' are untested."}, "notes": ["The slab has no spin, so any moment that Ni would take up at the face is left out.", "The surface stress is rough: in our test on one face of a metal, it went from 0.8 to 1.9 N/m with the mesh and the thickness.", "The cut breaks 19.9 Ni–Sb (2.61 Å) bonds per nm², for the two new faces together.", "The slab is bare and stoichiometric. A learned potential (PET-OMat) chose its cut and starting positions, from which r²SCAN relaxed it. A reconstruction may have been missed, and no other thickness was tried.", "The values leave out spin–orbit coupling."], "values": {"surface_energy_J_per_m2": 0.88, "work_function_eV": 4.68, "tensile_surface_stress_averaged_over_directions_N_per_m": 0.6, "outer_atoms_move_out_from_slab_middle_A": {"Sb": -0.1}}, "structure": {"cell": {"a": 3.931, "c": 5.12}, "sites": [["Ni", "2a", 0, 0, 0], ["Sb", "2c", "1/3", "2/3", 0.25]], "relaxed_in": "r²SCAN", "starting_structure": "a measured one from the Crystallography Open Database", "slab": {"atoms": 20, "thickness_A": 17.0, "surface_cell": {"a": 3.93, "b": 5.12, "gamma": 90.0}}}, "ground_state": {"method": "r²SCAN", "program": "dft", "energy_above_hull_meV_per_atom": 0, "magnetic_order": "none"}, "run_times": {"this_property": ["The learned potential PET-OMat, first guess at the structure, which DFT may not use (4 atoms): 8 s on 4 vCPUs (AMD EPYC).", "The learned potential PET-OMat, screening and relaxations of candidate slabs, 4 runs (at most 112 atoms): from 24 s (1 face) to 2.2 min (13 faces) on 16 vCPUs (AMD EPYC), summing to 3.9 min.", "r²SCAN relaxation in a fixed cell, 5 runs (cell with vacuum): from 15 s (12 atoms, 100 k-points, 3 steps) to 1.9 min (48 atoms, 30 k-points, 4 steps) on 16 vCPUs (AMD EPYC), summing to 5.6 min.", "r²SCAN single point, 6 runs: from 17 s (8 atoms, 1,456 k-points) to 2.2 min (24 atoms, 196 k-points, cell with vacuum) on 16 vCPUs (AMD EPYC), summing to 6.8 min.", "r²SCAN single point, 4 runs: from 11 s (4 atoms, 2,548 k-points) to 1.7 min (4 atoms, 4,508 k-points) on 4 vCPUs (AMD EPYC), summing to 3.1 min.", "Together these used 4.5 vCPU-hours.", "These runs were for 5 cuts of its faces together."]}}